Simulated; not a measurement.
{"formula": "TlCoGaF6", "space_group": "C2", "property": "refractive index and optical absorption", "method": {"name": "r²SCAN+U by independent particles, moved to HSE06's gap, without excitons, local fields, phonons or spin–orbit coupling", "program": "dft", "known_error": "We have no test on magnets, and in our tests on 54 other crystals with direct gaps over 1.2 eV, it missed the refractive index measured below the gap by 3% on average."}, "notes": ["In a magnet one shift for all transitions is crude, and those within an ion's own shell, which colour many such crystals, are missing. If p, d or f levels of Tl form a band edge, spin–orbit coupling mixes them, which can brighten a weak or forbidden transition, though not one that parity forbids, and can shrink the spread between polarisations.", "The onsets share the error of HSE06's gap. In our tests on 44 magnetic insulators of 3d metals, HSE06 missed the measured gap, mostly an edge of absorption, by 0.7 eV on average, and was usually too wide.", "Coordinates of k are in the reciprocal axes of the conventional cell.", "The remaining notes are on the crystal's structure and ground state.", "The crystal's structure is within 0.1 Å of space group P312.", "In our tests on five chlorides and bromides, the gap in r²SCAN with a U was up to 1.5 eV too narrow. We have tested no fluoride, whose gap may be several eV too narrow.", "r²SCAN+U can choose the wrong magnetic order, or give one to a crystal that really has none.", "With a U, an order of the d orbitals can distort a crystal far more than it really does."], "caution": "Some of these results are doubtful; see the notes after them.", "structure": {"cell": {"a": 5.298, "b": 9.161, "c": 6.025, "beta": 90.16}, "sites": [["Tl", "2a", 0, 0, 0], ["Co", "2b", 0, 0.6671, 0.5], ["Ga", "2b", 0, 0.3337, 0.5], ["F", "4c", 0.1159, 0.4899, 0.6809], ["F", "4c", 0.1724, 0.1934, 0.6777], ["F", "4c", 0.2041, 0.8166, 0.6766]], "relaxed_in": "r²SCAN+U (U = 2.3 eV on Co)", "starting_structure": "a calculated one from the Alexandria database"}, "values": {"refractive_index_at_long_wavelengths": 1.54, "electronic_permittivity": 2.38, "refractive_index_at_589_nm": 1.56, "birefringence_at_long_wavelengths": 0.002, "birefringence_at_589_nm": 0.002, "abbe_number": 49, "onset_of_direct_absorption_at_1_per_μm_eV": 5.97, "onset_above_band_gap_eV": 0.86, "onset_of_direct_absorption_at_10_per_μm_eV": 6.68, "direct_absorption_at_589_nm_per_μm": 0, "efficiency_of_an_ideal_solar_cell_0.5_μm_thick_by_direct_absorption_percent": 0.0}, "ground_state": {"method": "r²SCAN+U", "program": "dft", "energy_above_hull_meV_per_atom": 27, "magnetic_order": "ferromagnetic", "kind_of_order_is_decided_in_this_method": false}, "notes_on_the_results": {"notes": ["Every transition is moved up by 1.16 eV, which makes the least direct gap 5.13 eV, as in HSE06. That is also its band gap, to within 0.02 eV.", "The transition across r²SCAN+U's least direct gap, at the zone-boundary point k = (0, 1, 0.5), is forbidden or nearly so: its Kane energy 2|p|²/m is under 0.01 eV. The first transition at that point whose mean Kane energy is 1 eV or more lies 2.09 eV higher.", "Direct absorption that is under 1 per μm, but can still matter in a thick piece, begins at the least direct gap of 5.13 eV.", "Some polarisation reaches 1 per μm at 5.16 eV, but from 5.20 to 5.92 eV none does, and only at 6.03 eV do they all. The first polarisation lies at 3° from a and the last at 21° from c, 72° apart. In between, the strongest absorption falls back to 0.00 per μm, at 5.55 eV.", "Up to 12 eV, the mean ε₂, smoothed by 0.1 eV, has peaks of 2.0 at 7.7 eV and 2.8 at 9.1 eV.", "A weaker band lies below the main absorption, and the onset at 1 per μm may be either's.", "The remaining notes are on the crystal's structure and ground state.", "The crystal's relaxation began in space group P312 with 9 atoms in the primitive cell, and didn't keep that symmetry.", "The magnetic order is undecided, since the lowest states are too close to rank with confidence."]}, "run_times": {"this_property": ["HSE06 single point with band energies (9 atoms, 32 k-points, bands at 2 k-points, spin-polarised): 36 s on 16 vCPUs (AMD EPYC).", "r²SCAN+U single point with independent-particle optics (9 atoms, 294 k-points, 147-point k-mesh for the optics, 80 bands, k·p interpolation between the k-points, spin-polarised): 36 s on 16 vCPUs (AMD EPYC).", "r²SCAN+U single point with independent-particle optics (9 atoms, 294 k-points, 1 k-point for the optics, 23 empty bands, spin-polarised): 41 s on 16 vCPUs (AMD EPYC).", "Together these used 30 vCPU-minutes."]}}